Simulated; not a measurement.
{"formula": "MgCuAs", "space_group": "Pnma", "property": "effective masses", "method": {"name": "r²SCAN without spin–orbit coupling or phonons, as the bare bands' conductivity masses, averaged over each edge's carriers at 300 K", "program": "The DFT code and BoltzTraP2 26.3.1", "known_error": "In our tests against HSE06 with spin–orbit coupling, r²SCAN's mean masses were 8% off for the electrons of 12 semiconductors and 13% off for the holes of nine, which were mostly too light."}, "notes": ["A carrier's mass is the harmonic mean over directions.", "The distance to the next band is the least at one k-point, among the states within 0.1 eV of the edge.", "Coordinates of k are in the reciprocal axes of the conventional cell."], "caution": "Some of these results are doubtful; see the notes after them.", "values": {"electron_mass_mₑ": 0.25, "electron_masses_by_direction_mₑ": {"along a": 0.23, "along b": 0.24, "along c": 0.28}, "electron_density_of_states_mass_mₑ": 0.33, "effective_density_of_conduction_states_at_300_K_per_cm3": 4.8e+18, "conduction_bottom_at": "Γ", "distance_to_the_next_conduction_band_eV": 0.0, "hole_mass_mₑ": 0.21, "hole_masses_by_direction_mₑ": {"along b": 0.077, "along a": 1.6, "along c": 2.3}, "hole_density_of_states_mass_mₑ": 0.74, "effective_density_of_valence_states_at_300_K_per_cm3": 1.6e+19, "valence_top_at": "Γ", "distance_to_the_next_valence_band_eV": 0.03}, "structure": {"cell": {"a": 13.443, "b": 3.956, "c": 7.347}, "sites": [["Mg", "4c", 0.1071, 0.25, 0.0575], ["Mg", "4c", 0.358, 0.25, 0.1725], ["Cu", "4c", 0.0665, 0.25, 0.4298], ["Cu", "4c", 0.3154, 0.25, 0.8012], ["As", "4c", 0.2532, 0.25, 0.4795], ["As", "4c", 0.5004, 0.25, 0.7491]], "relaxed_in": "r²SCAN", "starting_structure": "a measured one from the Crystallography Open Database"}, "ground_state": {"method": "r²SCAN", "program": "dft", "energy_above_hull_meV_per_atom": 18, "magnetic_order": "none"}, "notes_on_the_results": {"notes": ["HSE06 puts the conduction bottom at zone-boundary point k = (0, 0.5, 0.5), so the electrons' masses may differ from these.", "The remaining notes are on the crystal's structure and ground state.", "In r²SCAN, a gap as narrow as this crystal's is often half the real one, or less."]}, "run_times": {"this_property": ["r²SCAN single point with band energies, 6 runs (24 atoms, 64 k-points): from 18 s (bands at 40 k-points) to 51 s (bands at 247 k-points) on 16 vCPUs (AMD EPYC), summing to 4.0 min.", "BoltzTraP2, band interpolation and Boltzmann transport (24 atoms, 8 bands, 682 irreducible k-points): 22 s on 4 vCPUs (AMD EPYC).", "Together these used 65 vCPU-minutes."]}}